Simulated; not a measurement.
{"formula": "BaPdO3", "space_group": "P6_3mc", "property": "band gap under pressure", "method": {"name": "r²SCAN, from cells of slightly less and more volume with the shape and atoms relaxed, at 0 K", "program": "dft", "known_error": "In our tests of r²SCAN on nine mostly stiff crystals without moments, the gap's dE/d ln V was on average 1.0 eV from the measured one and its dE/dP 7 meV per GPa, though a soft crystal's error per GPa can be many times that."}, "notes": ["The remaining notes are on the crystal's structure and ground state.", "In our tests on compounds of Rh, Ir, Pd, Pt or Au with oxygen or a halogen, the gap in r²SCAN was typically 30 to 50% narrower than HSE06's, which may itself be too wide."], "caution": "Some of these results are doubtful; see the notes after them.", "values": {"gap_slope_with_pressure_meV_per_GPa": -18.5, "gap_slope_with_log_volume_eV": 1.28, "least_direct_gap_slope_with_log_volume_eV": -0.52, "hydrostatic_bulk_modulus_GPa": 68.9}, "structure": {"cell": {"a": 5.72, "c": 5.326}, "sites": [["Ba", "2b", "1/3", "2/3", 0], ["Pd", "2a", 0, 0, 0.1528], ["O", "6c", 0.1525, 0.8475, 0.401]], "relaxed_in": "r²SCAN", "starting_structure": "a calculated one from the Open Quantum Materials Database"}, "ground_state": {"method": "r²SCAN", "program": "dft", "energy_above_hull_meV_per_atom": 16, "band_gap_eV": 1.94, "magnetic_order": "none"}, "notes_on_the_results": {"notes": ["With 2% less and more volume (steps of 0.02 in ln V), and the shape and atoms relaxed, the pressure changes by +1.45 and −1.31 GPa, which is a bulk modulus of 68.9 GPa. Each 1% of volume changes a by 0.38% and c by 0.25%.", "The r²SCAN gap changes by −27 meV when squeezed and by +24 meV when stretched, so dE/d ln V is 1.28 eV and dE/dP is −18.5 meV per GPa.", "The least direct gap changes by +10 meV when squeezed and by −11 meV when stretched, so its dE/d ln V is −0.52 eV and its dE/dP is 7.6 meV per GPa.", "A slope of under 1 eV in the volume is within the method's error, so even its sign is unsure.", "The remaining notes are on the crystal's structure and ground state.", "The crystal lies 16 meV per atom above another structure of this formula, one built by analogy with a form of BaMnO₃, in space group P6_3cm."]}, "run_times": {"this_property": ["r²SCAN relaxation in a fixed cell, 2 runs (10 atoms, 7×7×7 k-mesh): 16 s (1 step) and 25 s (2 steps) on 4 vCPUs (AMD EPYC).", "r²SCAN relaxation in a fixed cell, 3 runs (10 atoms, 7×7×7 k-mesh): from 6 s (1 step) to 9 s (4 steps) on 16 vCPUs (AMD EPYC), summing to 24 s.", "r²SCAN single point with band energies, 3 runs (10 atoms, 80 k-points, bands at 43 k-points): 14 to 15 s each on 4 vCPUs (AMD EPYC), summing to 44 s.", "Together these used 12 vCPU-minutes."]}}